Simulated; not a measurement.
{"formula": "HfRh4Zn2Si", "space_group": "P4/mmm", "property": "surface energy and work function", "of": {"face": "(1 0 0)", "terminations": ["Rh2ZnSi, with HfRh2Zn at 2.09 Å beneath it as cut", "HfRh2Zn, with Rh2ZnSi at 2.09 Å beneath it as cut"]}, "method": {"name": "r²SCAN on a slab", "program": "dft", "known_error": "In our r²SCAN tests, work functions were 0.2 eV too low on average and up to 0.7 (37 faces of 16 crystals), and five elements' mean surface energies within 21% of measurement; compounds' are untested."}, "notes": ["The surface stress is rough: in our test on one face of a metal, it went from 0.8 to 1.9 N/m with the mesh and the thickness.", "The slab's two sides differ, so its energy and stress are their means, and any pair of numbers is in the order of the terminations.", "The slab is bare and stoichiometric. A learned potential (PET-OMat) chose its cut and starting positions, from which r²SCAN relaxed it, with its middle held. A reconstruction may have been missed, and no other thickness was tried.", "The values leave out spin–orbit coupling."], "structure": {"cell": {"a": 4.181, "c": 6.37}, "sites": [["Hf", "1a", 0, 0, 0], ["Rh", "4i", 0, 0.5, 0.2714], ["Zn", "1b", 0, 0, 0.5], ["Zn", "1c", 0.5, 0.5, 0], ["Si", "1d", 0.5, 0.5, 0.5]], "relaxed_in": "r²SCAN", "starting_structure": "a calculated one from the Open Quantum Materials Database", "slab": {"atoms": 24, "thickness_A": 12.5, "surface_cell": {"a": 4.18, "b": 6.37, "gamma": 90.0}}}, "values": {"mean_surface_energy_J_per_m2": 1.96, "work_function_eV": [4.82, 4.48], "mean_tensile_surface_stress_averaged_over_directions_N_per_m": 4.2, "outer_atoms_move_out_from_slab_middle_A": [{"Rh": -0.01, "Zn": 0.07, "Si": -0.06}, {"Hf": -0.04, "Rh": -0.16, "Zn": 0.42}]}, "ground_state": {"method": "r²SCAN", "program": "dft", "energy_above_hull_meV_per_atom": 0, "magnetic_order": "none"}, "notes_on_the_results": {"notes": ["The cut breaks 15.0 Rh–Rh (2.96 Å), 15.0 Rh–Zn (2.55 to 2.71 Å), 7.5 Hf–Rh (2.71 Å), 7.5 Hf–Zn (2.96 Å) and 7.5 Rh–Si (2.55 Å) bonds per nm², besides 7.5 Zn–Si (2.96 Å) contacts, for the two new faces together."]}, "run_times": {"this_property": ["The learned potential PET-OMat, first guess at the structure, which DFT may not use (8 atoms): 7 s on 4 vCPUs (AMD EPYC).", "The learned potential PET-OMat, screening and relaxations of candidate slabs, 3 runs (at most 112 atoms): from 19 s (1 face) to 2.5 min (13 faces) on 16 vCPUs (AMD EPYC), summing to 3.2 min.", "r²SCAN relaxation in a fixed cell, 3 runs (cell with vacuum): from 29 s (24 atoms, 54 k-points, 5 steps) to 2.4 min (40 atoms, 35 k-points, 5 steps) on 16 vCPUs, summing to 3.8 min.", "r²SCAN single point, 4 runs: from 9 s (16 atoms, 1,100 k-points) to 2.3 min (24 atoms, 117 k-points, cell with vacuum) on 16 vCPUs, summing to 5.2 min.", "r²SCAN single point, 2 runs (8 atoms): 46 s (1,872 k-points) and 85 s (2,100 k-points) on 4 vCPUs (Intel Xeon).", "Together these used 3.4 vCPU-hours.", "These runs were for 3 cuts of its faces together."]}}